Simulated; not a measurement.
{"material": "amorphous SiO₂/largely crystalline HfO₂ with an oxide layer of 75% Dy and 25% La", "family": "dipole layers between amorphous silica and largely crystalline hafnia", "design": {"dopant": "La", "codopant": "Dy", "share": 75}, "added_cations_1e14_per_cm2": {"Dy": 5.44, "La": 1.81}, "method": "Learned potentials made this structure. NEP89 quenched the two films, and PET-MAD relaxed them, and then, with every mass set to 25 u, melted the middle of the stack at 5000 K, held it at 3200 K for 4.5 ps, cooled it to 1400 K in 9 ps and then to 100 K, and relaxed it. r²SCAN in our DFT code at 500 eV (PAW, Γ point, dipole correction) then relaxed it for up to 12 steps, towards 0.12 eV/Å. Atoms tagged 0 stayed where the potentials put them, and those tagged 2 moved as one body. The undoped stacks' and crystalline oxides' values were calculated beforehand in our DFT code, with the same PAW files. A threshold shift is the vacuum step of a blank, which is the same stack with a layer of HfO₂, less this stack's. The learned potential is poor for open 4f shells, so it melted Y in place of Dy, and only the DFT relaxation tells the two apart. There Dy is trivalent, with its 4f electrons held in the core, so their levels are left out of the gap.", "check_against_measurements": "This method missed its check: for six elements, differences between mean shifts were 0.32 V off, where 0.25 was allowed and predicting no change gives 0.44. That supports a large change's direction, and not its size. The other quantities are unchecked. Measured with Dy alone, in other stacks: about −0.25 V from a 1 nm cap, of which an unknown share reached the interface (Van Elshocht et al., Journal of Vacuum Science and Technology B 27, 209, 2009).", "limits": "There is no silicon channel, gate metal or fixed charge, and the layer was put at the interface by hand. The potentials have no explicit long-range electrostatics. PET-MAD's energies favour large dipoles more than r²SCAN's do, so it probably exaggerates differences between layers. The slab's free faces can set its gap. The melt's height is fixed by an assumed volume for each oxide, which the added thickness mostly repeats.", "note": "This is one small glass. Its step scatters from glass to glass by 0.6 to 1.2 V, depending on the layer, so only the mean of many is a prediction. A state's shares are as our DFT code divides it among the atoms, and another division would give other shares.", "caution": "Some of these results are doubtful; see the notes after them.", "zero_of_the_shifts": "The blank only adds HfO₂ to HfO₂, which should shift nothing, yet its vacuum step lies 0.26 ± 0.05 V from that of the stack with no layer, for an unknown cause. So the zero of these shifts is unsure by about that much, and those from the blank were mostly more negative than the measured ones.", "threshold_shift_of_all_cells_V": {"mean": -0.403, "standard_error": 0.076, "cells": 128, "mean_from_the_stack_with_no_layer": -0.138}, "r2SCAN": {"vacuum_step_hafnia_less_silica_eV": -0.105, "slab_gap_eV": 4.327, "highest_filled_state_shares": {"O": 0.96, "Si": 0.0, "Hf": 0.04, "Dy": 0.01, "La": 0.0}, "lowest_empty_state_shares": {"O": 0.43, "Si": 0.03, "Hf": 0.53, "Dy": 0.0, "La": 0.01}, "threshold_shift_V": -1.313, "largest_force_left_eV_per_angstrom": 0.105, "dopants": {"Dy": {"effective_coordination_number": 5.93, "oxygen_bond_angstrom": 2.28, "share_of_its_oxygens_on_Si": 0.46, "share_of_its_oxygens_on_Hf": 0.54}, "La": {"effective_coordination_number": 4.88, "oxygen_bond_angstrom": 2.391, "share_of_its_oxygens_on_Si": 0.55, "share_of_its_oxygens_on_Hf": 0.45}}, "Si_O_Si_bridges": 41, "oxygens_on_one_Si": 14, "O_O_bonds": 0}, "structure_from_the_learned_potentials": {"cell_angstrom": [10.5, 10.5, 29.0], "elements": "O O O O O O Si O O O O O Si Si O O Si O O Si O O Si Si O O O Si O Si Si O O O O O Si O O O Si O O Si Si Si O Si Si Si Si Si O O Si Si O O O O O Si O O Si O O O O O O O Hf O Hf Hf O Hf Hf Hf O Hf O O O O O O O Hf Hf O Hf Hf O O O O Hf O O O Hf O O O O Hf O O O O O Hf O O O Hf Hf Hf O Hf O O O Hf Hf O O O O O O O O O O Hf Hf O O O Hf O O O O Dy Dy La Dy Dy O O O O O Dy O Dy O O O La", "tags": "11011101000011110100001111110101011001101010001011111001111110011000000121112121222212212121211121221121211211122111211112222122112212222121112211111111111111111111", "positions_angstrom": [[9.464, 2.244, 14.039], [1.87, 7.894, 11.775], [5.738, 10.232, 6.154], [4.011, 6.96, 13.033], [3.643, 1.752, 13.257], [2.39, 9.644, 9.734], [6.43, 6.566, 7.382], [3.369, 4.424, 12.626], [1.25, 0.537, 7.267], [0.655, 1.933, 5.147], [3.642, 8.702, 6.592], [6.142, 5.999, 8.904], [7.202, 4.068, 13.27], [5.122, 6.778, 9.886], [10.071, 1.285, 8.913], [5.807, 7.852, 10.879], [0.728, 7.141, 7.783], [2.22, 1.77, 9.348], [9.621, 7.134, 5.237], [8.644, 1.46, 8.122], [10.139, 5.967, 7.541], [3.02, 0.403, 5.474], [4.503, 5.547, 12.415], [9.208, 10.086, 11.671], [10.257, 4.748, 15.567], [0.008, 9.482, 10.901], [8.615, 4.907, 13.418], [2.93, 3.221, 13.56], [0.461, 9.756, 5.042], [7.186, 7.975, 11.789], [0.999, 1.764, 8.304], [4.484, 5.636, 10.81], [2.16, 6.698, 7.131], [0.884, 7.429, 9.418], [7.343, 3.056, 11.978], [4.944, 6.432, 6.668], [1.363, 0.512, 5.651], [7.857, 2.335, 9.292], [7.995, 6.038, 15.661], [7.773, 0.113, 7.896], [3.261, 0.502, 9.457], [8.379, 9.39, 5.725], [9.265, 9.92, 13.277], [7.14, 9.61, 6.782], [4.124, 10.233, 6.532], [3.674, 7.267, 7.303], [3.597, 9.63, 12.746], [10.28, 2.947, 6.132], [1.319, 8.671, 10.431], [9.295, 5.729, 14.748], [2.933, 8.183, 13.034], [8.47, 2.622, 10.807], [1.16, 0.436, 14.236], [0.056, 8.493, 7.188], [9.87, 8.713, 5.735], [4.376, 0.522, 12.37], [2.244, 8.157, 14.495], [10.066, 6.929, 13.994], [6.988, 3.227, 14.643], [7.863, 9.338, 11.192], [2.989, 9.993, 16.833], [9.252, 5.818, 6.184], [8.962, 2.128, 6.67], [8.198, 6.779, 11.391], [0.504, 1.917, 14.272], [9.746, 4.379, 5.541], [3.961, 7.389, 8.898], [6.796, 8.162, 7.446], [7.65, 5.815, 6.59], [4.055, 0.388, 8.025], [0.745, 3.134, 7.447], [4.177, 0.776, 10.759], [5.193, 6.594, 22.428], [8.611, 3.994, 20.117], [5.296, 0.098, 17.84], [8.671, 5.342, 18.643], [5.192, 2.71, 23.902], [6.926, 7.807, 19.77], [3.442, 4.006, 23.532], [1.559, 0.244, 18.263], [1.693, 2.711, 23.904], [6.944, 9.258, 23.529], [10.443, 0.228, 22.143], [6.942, 2.757, 21.947], [8.505, 8.773, 16.054], [5.195, 7.963, 23.899], [5.192, 10.403, 23.954], [4.638, 4.079, 19.03], [3.441, 2.756, 21.947], [3.365, 5.723, 19.3], [3.443, 9.257, 23.529], [7.396, 3.652, 17.848], [6.94, 4.007, 23.531], [10.31, 2.684, 19.794], [1.458, 9.297, 19.672], [2.475, 2.141, 17.77], [3.443, 0.229, 22.14], [8.28, 0.883, 15.996], [8.691, 6.593, 22.429], [10.446, 8.007, 21.943], [8.663, 8.924, 19.159], [5.544, 9.258, 19.516], [10.443, 9.254, 23.53], [1.562, 1.581, 20.256], [3.444, 5.479, 22.142], [0.293, 9.61, 17.052], [3.569, 0.267, 19.169], [1.692, 6.593, 22.427], [4.965, 1.698, 16.717], [10.098, 3.806, 18.073], [8.712, 1.515, 20.36], [8.693, 7.962, 23.9], [8.692, 10.404, 23.958], [8.846, 10.196, 17.541], [0.808, 2.305, 15.842], [1.779, 6.763, 20.337], [10.444, 2.754, 21.949], [6.882, 7.743, 15.398], [10.495, 7.8, 19.731], [3.398, 2.505, 19.642], [10.297, 6.517, 18.278], [5.194, 1.344, 22.429], [3.444, 8.006, 21.945], [1.692, 5.152, 23.954], [5.192, 5.153, 23.956], [7.099, 2.511, 19.672], [1.693, 1.343, 22.431], [8.694, 2.712, 23.904], [3.166, 5.558, 17.26], [5.28, 1.794, 20.274], [8.689, 5.152, 23.958], [6.941, 5.479, 22.142], [2.048, 4.132, 19.467], [6.946, 8.007, 21.944], [1.692, 7.961, 23.898], [6.945, 0.231, 22.141], [1.694, 10.402, 23.957], [3.562, 8.853, 20.026], [10.442, 4.007, 23.533], [5.857, 0.48, 12.888], [5.017, 6.793, 20.332], [8.72, 6.69, 20.343], [8.695, 1.344, 22.432], [10.44, 5.479, 22.144], [10.18, 1.197, 18.318], [3.423, 7.707, 18.49], [3.265, 3.517, 15.121], [7.673, 0.996, 13.895], [3.64, 7.79, 16.358], [10.078, 5.775, 11.625], [1.499, 4.126, 17.002], [8.981, 2.896, 16.278], [6.891, 8.04, 13.406], [5.925, 5.069, 13.026], [7.107, 0.813, 18.398], [5.641, 9.105, 16.488], [7.022, 6.488, 18.32], [0.061, 9.01, 14.875], [1.349, 2.978, 13.316], [3.075, 1.263, 15.671], [5.298, 6.531, 15.737], [8.957, 1.175, 11.435], [9.561, 3.79, 10.781], [5.369, 4.314, 16.619]]}, "structure_after_r2SCAN": {"cell_angstrom": [10.5, 10.5, 29.0], "elements": "O O O O O O Si O O O O O Si Si O O Si O O Si O O Si Si O O O Si O Si Si O O O O O Si O O O Si O O Si Si Si O Si Si Si Si Si O O Si Si O O O O O Si O O Si O O O O O O O Hf O Hf Hf O Hf Hf Hf O Hf O O O O O O O Hf Hf O Hf Hf O O O O Hf O O O Hf O O O O Hf O O O O O Hf O O O Hf Hf Hf O Hf O O O Hf Hf O O O O O O O O O O Hf Hf O O O Hf O O O O Dy Dy La Dy Dy O O O O O Dy O Dy O O O La", "tags": "11011101000011110100001111110101011001101010001011111001111110011000000121112121222212212121211121221121211211122111211112222122112212222121112211111111111111111111", "positions_angstrom": [[9.32, 2.09, 13.71], [1.682, 7.859, 11.703], [5.738, 10.232, 6.154], [3.818, 6.83, 12.907], [3.586, 1.635, 13.06], [2.27, 9.619, 9.661], [6.43, 6.566, 7.382], [3.157, 4.319, 12.459], [1.25, 0.537, 7.267], [0.655, 1.933, 5.147], [3.642, 8.702, 6.592], [6.142, 5.999, 8.904], [7.036, 3.947, 13.099], [5.061, 6.688, 9.877], [10.069, 1.287, 8.904], [5.679, 7.676, 10.972], [0.728, 7.141, 7.783], [2.216, 1.753, 9.344], [9.621, 7.134, 5.237], [8.644, 1.46, 8.122], [10.139, 5.967, 7.541], [3.02, 0.403, 5.474], [4.319, 5.42, 12.28], [9.024, 9.95, 11.516], [10.314, 4.489, 15.128], [-0.163, 9.433, 10.712], [8.424, 4.805, 13.263], [2.766, 3.049, 13.326], [0.461, 9.756, 5.042], [7.113, 7.782, 11.794], [0.999, 1.764, 8.304], [4.334, 5.505, 10.671], [2.16, 6.698, 7.131], [0.845, 7.371, 9.394], [7.18, 2.977, 11.79], [4.944, 6.432, 6.668], [1.363, 0.512, 5.651], [7.806, 2.366, 9.19], [8.093, 5.706, 15.669], [7.773, 0.113, 7.896], [3.205, 0.442, 9.416], [8.379, 9.39, 5.725], [9.104, 9.765, 13.111], [7.14, 9.61, 6.782], [4.124, 10.233, 6.532], [3.674, 7.267, 7.303], [3.421, 9.517, 12.698], [10.28, 2.947, 6.132], [1.193, 8.657, 10.366], [9.253, 5.52, 14.552], [2.756, 8.066, 12.942], [8.372, 2.54, 10.73], [0.987, 0.198, 13.892], [0.056, 8.493, 7.188], [9.87, 8.713, 5.735], [4.278, 0.34, 12.276], [2.041, 7.979, 14.373], [9.936, 6.775, 13.812], [6.848, 3.052, 14.434], [7.692, 9.156, 11.102], [2.862, 9.761, 16.559], [9.252, 5.818, 6.184], [8.962, 2.128, 6.67], [8.124, 6.645, 11.245], [0.343, 1.688, 13.944], [9.746, 4.379, 5.541], [3.961, 7.389, 8.898], [6.796, 8.162, 7.446], [7.65, 5.815, 6.59], [4.055, 0.388, 8.025], [0.745, 3.134, 7.447], [4.169, 0.606, 10.677], [4.984, 6.297, 22.03], [8.417, 3.795, 19.69], [5.051, -0.15, 17.528], [8.462, 5.189, 18.176], [4.983, 2.413, 23.504], [6.713, 7.621, 19.407], [3.233, 3.709, 23.134], [1.363, 0.057, 17.967], [1.484, 2.413, 23.506], [6.735, 8.96, 23.131], [10.234, -0.07, 21.745], [6.733, 2.459, 21.549], [8.351, 8.6, 15.896], [4.986, 7.665, 23.501], [4.983, 10.105, 23.556], [4.419, 3.828, 18.679], [3.232, 2.458, 21.549], [3.162, 5.5, 18.983], [3.234, 8.959, 23.131], [7.189, 3.429, 17.486], [6.731, 3.709, 23.134], [10.12, 2.546, 19.417], [1.259, 9.087, 19.376], [2.327, 1.91, 17.409], [3.234, -0.069, 21.742], [8.197, 0.72, 15.729], [8.482, 6.295, 22.032], [10.237, 7.709, 21.545], [8.471, 8.756, 18.917], [5.31, 9.044, 19.243], [10.234, 8.957, 23.132], [1.345, 1.335, 19.876], [3.235, 5.182, 21.744], [0.115, 9.391, 16.849], [3.35, 0.07, 18.861], [1.483, 6.295, 22.029], [4.798, 1.404, 16.319], [9.924, 3.681, 17.678], [8.526, 1.295, 19.965], [8.484, 7.664, 23.502], [8.483, 10.106, 23.56], [8.654, 10.061, 17.321], [0.646, 2.023, 15.52], [1.532, 6.489, 19.953], [10.234, 2.457, 21.552], [6.792, 7.395, 15.451], [10.278, 7.602, 19.356], [3.204, 2.267, 19.306], [10.081, 6.37, 17.872], [4.985, 1.046, 22.031], [3.235, 7.708, 21.547], [1.483, 4.855, 23.557], [4.983, 4.855, 23.558], [6.913, 2.287, 19.303], [1.483, 1.045, 22.033], [8.485, 2.414, 23.506], [2.973, 5.363, 16.959], [5.09, 1.538, 19.878], [8.48, 4.855, 23.56], [6.732, 5.181, 21.744], [1.823, 3.877, 19.126], [6.737, 7.71, 21.546], [1.483, 7.663, 23.5], [6.736, -0.067, 21.743], [1.484, 10.104, 23.559], [3.312, 8.684, 19.715], [10.232, 3.709, 23.135], [5.731, 0.191, 12.813], [4.902, 6.445, 19.94], [8.483, 6.43, 19.922], [8.486, 1.046, 22.034], [10.231, 5.181, 21.746], [10.008, 1.076, 17.952], [3.239, 7.493, 18.216], [3.041, 3.319, 14.897], [7.533, 0.817, 13.707], [3.499, 7.485, 16.094], [10.011, 5.662, 11.499], [1.379, 3.874, 16.656], [8.848, 2.75, 15.942], [6.888, 7.739, 13.409], [5.729, 4.905, 12.878], [6.887, 0.57, 18.049], [5.465, 8.781, 16.307], [6.876, 6.498, 17.785], [-0.129, 8.836, 14.699], [1.231, 2.711, 12.991], [2.86, 0.996, 15.353], [5.176, 6.197, 15.484], [8.718, 1.022, 11.263], [9.536, 3.629, 10.754], [5.139, 3.969, 16.304]]}, "notes_on_the_results": {"known_limit": "Where our DFT code holds a lanthanide's 4f shell in the core, it uses pslibrary's PAW files with an added f projector. That projector was set by agreement with VASP, so a repeat in VASP isn't wholly independent. "}, "run_times": ["melt and quench of 2 cells with the learned potential PET-MAD, 64 runs (164 atoms): 2,496 to 7,906 s each on 4 vCPUs (AMD EPYC, Intel Xeon).", "r²SCAN relaxation in our DFT code, 128 runs (164 atoms): 144 to 1,318 s each on 16 vCPUs (AMD EPYC, Intel Xeon).", "HSE06 single point in our DFT code, 4 runs (164 atoms): 440 to 667 s each on 16 vCPUs (AMD EPYC)."]}